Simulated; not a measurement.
{"formula": "PdAu6Al", "space_group": "Amm2", "property": "plasma frequency and Fermi velocity", "method": {"name": "r²SCAN", "program": "The DFT code and BoltzTraP2 26.3.1", "known_error": "In our tests on 28 metals, its plasma frequencies missed the measured ones by 13% in the median and were mostly too high, most of all in the magnets Fe and FeSn, at 1.7 and 2.6 times the measured."}, "notes": ["BoltzTraP2 interpolated the bands from 1668 irreducible k-points. The sums over the Fermi surface are at 300 K, without spin–orbit coupling. The plasma frequency is Drude's, unscreened. All electrons are taken to have one mean free path λ, which isn't calculated. Correlations that make electrons heavier are left out."], "structure": {"cell": {"a": 3.745, "b": 8.466, "c": 8.479}, "sites": [["Pd", "2a", 0, 0, 0], ["Au", "2a", 0, 0, 0.4701], ["Au", "2b", 0.5, 0, 0.7371], ["Au", "4d", 0, 0.2401, 0.2353], ["Au", "4e", 0.5, 0.2477, 0.985], ["Al", "2b", 0.5, 0, 0.2146]], "relaxed_in": "r²SCAN", "starting_structure": "a calculated one from the Alexandria database"}, "values": {"plasma_frequency_eV": 5.98, "rms_fermi_velocity_1e5_m_per_s": 9.02, "resistivity_times_mean_free_path_1e-16_ohm_m2": 13.2, "lowest_plasma_frequency_eV": 5.64, "highest_plasma_frequency_eV": 6.58, "resistivity_times_mean_free_path_along_best_axis_1e-16_ohm_m2": 11.4, "resistivity_times_mean_free_path_along_worst_axis_1e-16_ohm_m2": 14.3}, "ground_state": {"method": "r²SCAN", "program": "dft", "energy_above_hull_meV_per_atom": 43, "magnetic_order": "none"}, "notes_on_the_results": {"notes": ["The plasma frequency is 6.58 eV along c, 5.69 along b and 5.64 along a, with a root mean square of 5.98. On their own k-mesh, these sums have 0.28 states per eV and atom at the Fermi level.", "The resistivity times λ is 11.4 × 10⁻¹⁶ Ω m² along c, 14.3 along a and 14.3 along b, with a harmonic mean of 13.2."]}, "run_times": {"this_property": ["r²SCAN single point with band energies (8 atoms, 350 k-points, bands at 97 k-points): 35 s on 4 vCPUs (AMD EPYC).", "r²SCAN single point with band energies, 7 runs (8 atoms, 350 k-points): from 18 s (bands at 258 k-points) to 25 s (bands at 834 k-points) on 16 vCPUs (AMD EPYC), summing to 2.4 min.", "BoltzTraP2, band interpolation and Boltzmann transport, 4 runs (8 atoms): from 10 s (5 bands, 258 irreducible k-points) to 20 s (6 bands, 1,668 irreducible k-points) on 4 vCPUs (AMD EPYC), summing to 56 s.", "Together these used 45 vCPU-minutes."]}}